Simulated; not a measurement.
{"formula": "BaVS3", "space_group": "Cmc2_1", "property": "magnetic ordering temperature, exchange couplings and magnons", "method": {"name": "r²SCAN fit to collinear orders' energies, with a classical Monte Carlo", "program": "The DFT code and UppASD 6.0.2", "known_error": "On insulators in our tests, it came within a quarter of the measured ordering temperature for 8 of 17, and was mostly too high."}, "notes": ["These values belong to the calculated collinear order, which may well not be the real one, and another order would have others.", "The couplings are from the energies of collinear orders, with the relaxed crystal held. 15 runs were made, in cells of up to 20 atoms. The k-meshes have 45 to 96 points.", "The model leaves out anisotropy, which can hold a collinear order against a small gain.", "The Curie–Weiss temperature is much rougher than an ordering temperature, and can have the wrong sign where couplings compete.", "A coupling's neighbours are the number of such pairs that an atom of its first site has, on average.", "With the same couplings, quantum spins S would have mean-field and Curie–Weiss temperatures (S + 1)/S times as large as these classical ones.", "The remaining notes are on the crystal's structure and ground state.", "r²SCAN can choose the wrong magnetic order, or give one to a crystal that really has none."], "caution": "Some of these results are doubtful; see the notes after them.", "values": {"neel_temperature_K": 36, "mean_field_temperature_K": 124, "curie_weiss_temperature_K": 118, "model_keeps_the_order": false, "magnon_bandwidth_meV": null, "mean_spins_with_what_they_induce_μB": {"V": 1.0}, "chief_couplings": [{"pair": "V–V", "distance_Å": 3.04, "neighbours": 2, "spins": "parallel", "J_meV": 13.5}, {"pair": "V–V", "distance_Å": 5.78, "neighbours": 2, "spins": "parallel", "J_meV": 1.6}, {"pair": "V–V", "distance_Å": 6.69, "neighbours": 4, "spins": "half opposed", "J_meV": 0.22}, {"pair": "V–V", "distance_Å": 6.79, "neighbours": 2, "spins": "opposed", "J_meV": -1.2}, {"pair": "V–V", "distance_Å": 6.85, "neighbours": 4, "spins": "half opposed", "J_meV": 0.27}, {"pair": "V–V", "distance_Å": 7.44, "neighbours": 4, "spins": "opposed", "J_meV": 0.19}]}, "measured": ["Measured on BaVS3 (P63/mmc): Néel temperature 30 K."], "structure": {"cell": {"a": 6.793, "b": 11.897, "c": 5.775}, "sites": [["Ba", "4a", 0, 0.165, 0], ["V", "4a", 0, 0.4596, 0.2996], ["S", "4a", 0, 0.3042, 0.4875], ["S", "8b", 0.2332, 0.4353, 1.0017]], "relaxed_in": "r²SCAN", "starting_structure": "a measured one from the Crystallography Open Database"}, "ground_state": {"method": "r²SCAN", "program": "dft", "energy_above_hull_meV_per_atom": 15, "magnetic_order": "antiferromagnetic", "kind_of_order_is_decided_in_this_method": false}, "notes_on_the_results": {"notes": ["They are fitted to E = −Σ J e·e over pairs of unit vectors, so a positive J favours parallel spins. There are 6 couplings, out to 7.4 Å, which take in those of longer bonds. The fit misses the energies by 0.35 meV per spin, where those energies span 30 meV per spin. So large a misfit could hide weak couplings that matter, so the results are rough.", "All of one atom's couplings add up to: V +31.9 meV. In such a sum each counts as positive where it favours this order. In the model, parallel spins lie 0.72 meV per spin above this order, with the structure held.", "Cooled in UppASD, the model ends in a spiral or canted state, 0.14 meV per spin below this order. That gain is 0.9% of the cooled state's energy. In that state the V–V pairs at 6.69 Å that are opposed in this order have a mean cosine of +0.31, and the V–V pairs at 6.85 Å that are opposed in this order have a mean cosine of +0.31. The gain is under twice what the fit misses its own energies by, so it doesn't show which state is really lower.", "In a classical Monte Carlo (UppASD) the cooled state orders at 36 K, against 124 K in mean field. That state isn't the collinear order that was calculated, but is nearly level with it and has no net moment either, so its temperatures are taken for the crystal's.", "The remaining notes are on the crystal's structure and ground state.", "Its volume ends 7% larger than in the measured structure from which it began, which is beyond the usual error.", "The magnetic order is undecided, since the lowest states are too close to rank with confidence.", "The gap depends on the order: in r²SCAN and on the same k-points, another state, with a net moment of 1.0 μB per formula unit, has a gap that is 0.05 eV narrower.", "Without a U, the gap in r²SCAN of a compound with moments on an open d shell can be several times too narrow."]}, "run_times": {"this_property": ["r²SCAN single point, 12 runs (20 atoms, spin-polarised): from 11 s to 91 s (both of those: 48 k-points) on 16 vCPUs, summing to 5.0 min.", "r²SCAN single point, 3 runs (spin-polarised): from 19 s (10 atoms, 96 k-points) to 90 s (20 atoms, 45 k-points) on 4 vCPUs, summing to 2.9 min.", "UppASD, classical Heisenberg Monte Carlo temperature scan with the model's ground state (4 spins and 36 couplings per cell, supercells of some thousands of spins): 32 s on 16 vCPUs (AMD EPYC).", "Together these used 99 vCPU-minutes."]}}